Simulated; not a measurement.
{"formula": "BaCuPd2F8", "space_group": "P-1", "property": "band gap", "method": {"name": "HSE06, without phonons or spin–orbit coupling", "program": "dft", "known_error": "In our tests on 44 magnetic insulators of 3d metals, HSE06 missed the measured gap, mostly an edge of absorption, by 0.7 eV on average, and was usually too wide."}, "notes": ["Whether the gap is direct is judged in the zone of the magnetic cell, which is twice as large as the crystal's primitive cell and folds its bands.", "Excitations within a partly filled d shell can absorb light far below this gap.", "The remaining notes are on the crystal's structure and ground state.", "r²SCAN can choose the wrong magnetic order, or give one to a crystal that really has none."], "values": {"band_gap_eV": 3.22, "gap_type": "indirect, but nearly direct", "least_direct_gap_eV": 3.24, "sizes_of_the_largest_moments_within_atomic_spheres_μB": {"Cu": 0.82}}, "structure": {"cell": {"a": 4.52, "b": 4.954, "c": 8.015, "alpha": 85.32, "beta": 91.62, "gamma": 86.61}, "sites": [["Ba", "1a", 0, 0, 0], ["Cu", "1b", 0, 0, 0.5], ["Pd", "2i", 0.4344, 0.4876, 0.2839], ["F", "2i", 0.1103, 0.7676, 0.3183], ["F", "2i", 0.2228, 0.7649, 0.7435], ["F", "2i", 0.3151, 0.23, 0.4684], ["F", "2i", 0.4594, 0.2643, 0.9066]], "relaxed_in": "r²SCAN", "starting_structure": "a calculated one from the Alexandria database"}, "ground_state": {"method": "r²SCAN", "program": "dft", "energy_above_hull_meV_per_atom": 63, "band_gap_eV": 1.01, "magnetic_order": "antiferromagnetic"}, "run_times": {"this_property": ["HSE06 single point with band energies (24 atoms, 20 k-points, bands at 7 k-points, spin-polarised): 2.0 min on 16 vCPUs (AMD EPYC)."]}}